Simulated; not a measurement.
{"material": "amorphous MgO on InSb", "family": "amorphous insulators on silicon, germanium and other cubic channels", "design": {"channel": "InSb", "host": "Mg", "guest": null, "share": 0.1, "nitrogen": 0}, "what": "one periodic stack of amorphous MgO and InSb(001), with two interfaces", "formula": "In48Mg115O127Sb40", "method": "A stack is periodic, with two abrupt interfaces on InSb(001), and has no native oxide, interlayer, hydrogen or fixed charge. Both of the channel's faces end in In. The insulator has just enough extra anions to take the electrons of the faces' cut bonds. The insulator was melted and quenched between the faces by the learned potential PET-MAD, with every mass set to 25 u, under restraints that keep the channel whole, its back bonds free of anions, the anions apart and the film unpolarised. Then r²SCAN relaxed it for up to about eight steps at one k-point, with the channel's inner planes held, and lined up the two sides by the potentials at their atoms. The insulator's edges are medians over 6 cells of the glass alone, which PET-MAD quenched and r²SCAN relaxed. They are from PBE0 with 1/ε∞ of exact exchange, in one snapshot of PET-MAD's zero-point and 300 K vibrations. The channel's edges are HSE06's at r²SCAN's lattice, with the valence edge raised as spin–orbit coupling raises r²SCAN's. The code is our DFT code, but for the channel's lattice and spin–orbit shift and the glass's ε∞, which are VASP's.", "check_against_measurements": {"summary": "This method failed its check, against internal photoemission from one group on 12 channels and photoemission from seven groups on silicon. Between channels, a change in the insulator's conduction edge over the channel's valence edge was 0.68 eV off (root mean square), where 0.5 was allowed and predicting no change gives 0.70. A change of insulator was 0.69 eV off for electrons, against 0.64, and 0.87 for holes, against 0.92. Without silica, both were about twice as far off as predicting no change. Against internal photoemission, the conduction edges of insulators other than silica lay 0.5 eV too low on silicon, on average, and 0.5 eV too high on germanium. Barriers for holes were 0.7 eV too high on average, and Al₂O₃'s and HfO₂'s on silicon 0.9 to 2.3 eV too high. Nine of the alloy channels weren't compared, SiGe among them. The channel's gap, which the barrier for electrons subtracts, is unchecked, as are the density, the permittivity and the bonds.", "properties": {}}, "caveats": ["The potential feels no long-range field, and it sets where the ions near the interface end up, and so the interface's dipole. Melting eight pairs again in r²SCAN moved their mean barriers by up to 0.7 eV, and the standard errors leave that out.", "A stack has a gap if r²SCAN gives it over 0.3 eV at its one k-point. The others are averaged in, and the mean is unsound if they are the majority.", "By our own rule, a cell is partly crystallised if its cations' strongest Bragg peak is over half a perfect crystal's. Glassy ones have 0.15 to 0.4 of it, and some lie between.", "The hybrid's gaps of these glasses can miss those of real films by about 2 eV either way. Silica's is 9.9 eV against a measured 8.9 (Afanas'ev and Stesmans, 2000)."], "caution": "Some of these results are doubtful; see the notes after them.", "this_stack": {"electron_barrier_ev": 2.566, "hole_barrier_ev": 3.078, "r2scan_gap_at_one_k_point_ev": 1.08}, "mean_of_all_stacks": {"electron_barrier_ev": 2.729, "hole_barrier_ev": 2.915, "percent_with_a_gap": 90.0}, "partly_crystallised": false, "strongest_bragg_peak_of_the_cations": 0.168, "mean_atom_of_the_channel_faces": {"bonds_to_insulator_anions": 2.125, "bonds_to_insulator_cations": 0.812, "bonds_along_the_face": 0.0, "share_with_under_four_bonds": 0.0}, "largest_force_left_ev_angstrom": 0.049, "quench_ps": 14.1, "structure_from_learned_potential": {"lattice_angstrom": [[13.113, 0.0, 0.0], [0.0, 13.113, 0.0], [0.0, 0.0, 35.731]], "sites_fractional": [["In", 0.0206, 0.0128, 0.4471], ["In", 0.2405, 0.2235, 0.4518], ["In", 0.9754, 0.5362, 0.46], ["In", 0.2957, 0.7702, 0.4649], ["In", 0.4991, 0.983, 0.4577], ["In", 0.7157, 0.2577, 0.4576], ["In", 0.4878, 0.486, 0.4615], ["In", 0.8079, 0.8082, 0.4598], ["Sb", 0.1152, 0.3844, 0.4205], ["Sb", 0.3851, 0.1175, 0.4085], ["Sb", 0.1493, 0.8689, 0.4142], ["Sb", 0.3732, 0.6201, 0.4147], ["Sb", 0.6226, 0.3923, 0.4096], ["Sb", 0.8704, 0.1416, 0.4152], ["Sb", 0.6412, 0.8778, 0.4135], ["Sb", 0.8756, 0.6526, 0.4083], ["In", 0.0027, 0.2571, 0.3687], ["In", 0.2534, 0.0004, 0.365], ["In", 0.0154, 0.7624, 0.3652], ["In", 0.2452, 0.4972, 0.3688], ["In", 0.5049, 0.2541, 0.3659], ["In", 0.7564, 0.0086, 0.3674], ["In", 0.504, 0.7488, 0.3694], ["In", 0.7568, 0.5093, 0.3653], ["Sb", 0.125, 0.125, 0.3211], ["Sb", 0.375, 0.375, 0.3211], ["Sb", 0.125, 0.625, 0.3211], ["Sb", 0.375, 0.875, 0.3211], ["Sb", 0.625, 0.125, 0.3211], ["Sb", 0.875, 0.375, 0.3211], ["Sb", 0.625, 0.625, 0.3211], ["Sb", 0.875, 0.875, 0.3211], ["In", 0.0, 0.0, 0.2752], ["In", 0.25, 0.25, 0.2752], ["In", 0.0, 0.5, 0.2752], ["In", 0.25, 0.75, 0.2752], ["In", 0.5, 0.0, 0.2752], ["In", 0.75, 0.25, 0.2752], ["In", 0.5, 0.5, 0.2752], ["In", 0.75, 0.75, 0.2752], ["Sb", 0.125, 0.375, 0.2294], ["Sb", 0.375, 0.125, 0.2294], ["Sb", 0.125, 0.875, 0.2294], ["Sb", 0.375, 0.625, 0.2294], ["Sb", 0.625, 0.375, 0.2294], ["Sb", 0.875, 0.125, 0.2294], ["Sb", 0.625, 0.875, 0.2294], ["Sb", 0.875, 0.625, 0.2294], ["In", 0.0, 0.25, 0.1835], ["In", 0.25, 0.0, 0.1835], ["In", 0.0, 0.75, 0.1835], ["In", 0.25, 0.5, 0.1835], ["In", 0.5, 0.25, 0.1835], ["In", 0.75, 0.0, 0.1835], ["In", 0.5, 0.75, 0.1835], ["In", 0.75, 0.5, 0.1835], ["Sb", 0.125, 0.125, 0.1376], ["Sb", 0.375, 0.375, 0.1376], ["Sb", 0.125, 0.625, 0.1376], ["Sb", 0.375, 0.875, 0.1376], ["Sb", 0.625, 0.125, 0.1376], ["Sb", 0.875, 0.375, 0.1376], ["Sb", 0.625, 0.625, 0.1376], ["Sb", 0.875, 0.875, 0.1376], ["In", 0.9871, 0.0119, 0.0919], ["In", 0.2569, 0.2464, 0.0921], ["In", 0.9842, 0.5183, 0.0935], ["In", 0.2531, 0.747, 0.0905], ["In", 0.4909, 0.0057, 0.0896], ["In", 0.7516, 0.247, 0.0926], ["In", 0.4933, 0.5057, 0.0923], ["In", 0.7414, 0.7564, 0.091], ["Sb", 0.1032, 0.3714, 0.0562], ["Sb", 0.389, 0.1475, 0.0398], ["Sb", 0.1237, 0.8917, 0.0488], ["Sb", 0.3463, 0.5937, 0.0449], ["Sb", 0.6388, 0.3894, 0.0499], ["Sb", 0.8485, 0.1146, 0.043], ["Sb", 0.5863, 0.8474, 0.0457], ["Sb", 0.8765, 0.6473, 0.0429], ["In", 0.9866, 0.2525, 0.0087], ["In", 0.2108, 0.0574, 0.0092], ["In", 0.9703, 0.8121, 0.0018], ["In", 0.1984, 0.4612, 0.9971], ["In", 0.5525, 0.2754, 0.9929], ["In", 0.7166, 0.9606, 0.0024], ["In", 0.4882, 0.6815, 0.998], ["In", 0.7471, 0.5231, 0.0002], ["O", 0.9187, 0.8616, 0.636], ["Mg", 0.1838, 0.1775, 0.8639], ["Mg", 0.6549, 0.5804, 0.7817], ["O", 0.7815, 0.6664, 0.7781], ["O", 0.5521, 0.9727, 0.5154], ["Mg", 0.1723, 0.6671, 0.5432], ["Mg", 0.3178, 0.5883, 0.9189], ["Mg", 0.4653, 0.6929, 0.8206], ["O", 0.4066, 0.6154, 0.6896], ["O", 0.2996, 0.2087, 0.7385], ["Mg", 0.4448, 0.6725, 0.5296], ["O", 0.687, 0.529, 0.558], ["O", 0.4493, 0.9333, 0.59], ["O", 0.4711, 0.0144, 0.744], ["O", 0.8374, 0.5432, 0.496], ["O", 0.4803, 0.3808, 0.5055], ["O", 0.5604, 0.8472, 0.891], ["O", 0.3534, 0.4899, 0.6306], ["O", 0.1678, 0.5375, 0.5717], ["O", 0.1555, 0.1346, 0.559], ["Mg", 0.3443, 0.4792, 0.7882], ["Mg", 0.1905, 0.1858, 0.942], ["Mg", 0.4247, 0.6232, 0.6276], ["O", 0.7561, 0.3136, 0.511], ["O", 0.2341, 0.2862, 0.8295], ["Mg", 0.5712, 0.8615, 0.6089], ["Mg", 0.4177, 0.901, 0.537], ["Mg", 0.3238, 0.3504, 0.9315], ["O", 0.3949, 0.6507, 0.868], ["O", 0.3006, 0.0536, 0.7948], ["Mg", 0.573, 0.8858, 0.8363], ["Mg", 0.682, 0.1892, 0.7016], ["Mg", 0.7853, 0.8008, 0.6486], ["Mg", 0.9914, 0.8335, 0.6803], ["Mg", 0.8765, 0.6131, 0.8134], ["Mg", 0.3618, 0.3274, 0.8574], ["O", 0.9999, 0.3748, 0.7983], ["O", 0.1575, 0.6049, 0.6606], ["O", 0.6196, 0.5383, 0.7294], ["Mg", 0.7175, 0.3193, 0.829], ["Mg", 0.832, 0.6491, 0.7256], ["Mg", 0.2148, 0.0593, 0.668], ["Mg", 0.4981, 0.994, 0.6922], ["O", 0.6479, 0.0166, 0.9546], ["O", 0.6747, 0.0957, 0.8809], ["O", 0.9186, 0.7146, 0.569], ["O", 0.4244, 0.3117, 0.6653], ["Mg", 0.6146, 0.6502, 0.5866], ["O", 0.4547, 0.2889, 0.9485], ["Mg", 0.4692, 0.5554, 0.7333], ["O", 0.7086, 0.8346, 0.8358], ["Mg", 0.4728, 0.2336, 0.4961], ["O", 0.6093, 0.82, 0.754], ["Mg", 0.5752, 0.9887, 0.9067], ["Mg", 0.1404, 0.9157, 0.9436], ["O", 0.5844, 0.611, 0.8279], ["Mg", 0.5739, 0.1499, 0.8465], ["O", 0.2197, 0.9745, 0.6205], ["O", 0.2356, 0.0357, 0.9511], ["O", 0.4357, 0.0373, 0.8899], ["Mg", 0.593, 0.5949, 0.9304], ["O", 0.4145, 0.8617, 0.4802], ["O", 0.9222, 0.909, 0.4754], ["Mg", 0.2009, 0.8616, 0.7242], ["O", 0.5237, 0.8553, 0.671], ["Mg", 0.5359, 0.4751, 0.5452], ["Mg", 0.1684, 0.0048, 0.8084], ["Mg", 0.6976, 0.6027, 0.5061], ["Mg", 0.299, 0.9939, 0.9035], ["Mg", 0.8254, 0.1543, 0.8685], ["O", 0.8033, 0.4777, 0.9499], ["Mg", 0.0178, 0.0799, 0.578], ["Mg", 0.687, 0.0384, 0.655], ["Mg", 0.6438, 0.8148, 0.7018], ["Mg", 0.2416, 0.0777, 0.5158], ["Mg", 0.7682, 0.1913, 0.7716], ["O", 0.2933, 0.2233, 0.9021], ["Mg", 0.6257, 0.098, 0.5176], ["Mg", 0.2908, 0.3318, 0.6392], ["Mg", 0.6531, 0.2685, 0.5612], ["Mg", 0.3277, 0.0618, 0.7376], ["O", 0.7681, 0.2868, 0.7284], ["Mg", 0.0446, 0.0582, 0.7249], ["O", 0.2149, 0.5766, 0.9612], ["O", 0.7264, 0.1399, 0.5529], ["O", 0.0163, 0.9877, 0.9277], ["O", 0.8882, 0.0683, 0.6057], ["O", 0.8385, 0.2327, 0.8171], ["Mg", 0.8978, 0.2137, 0.7063], ["Mg", 0.9085, 0.3905, 0.85], ["O", 0.5497, 0.5861, 0.5006], ["Mg", 0.9599, 0.8473, 0.7527], ["Mg", 0.116, 0.5943, 0.7788], ["Mg", 0.2011, 0.7885, 0.8761], ["O", 0.2059, 0.1987, 0.6389], ["O", 0.7798, 0.9173, 0.5429], ["Mg", 0.5139, 0.0652, 0.5844], ["Mg", 0.5699, 0.3391, 0.9111], ["O", 0.8363, 0.8596, 0.8968], ["O", 0.1371, 0.755, 0.5889], ["Mg", 0.8786, 0.4478, 0.678], ["O", 0.0594, 0.5933, 0.5059], ["O", 0.3519, 0.4529, 0.8956], ["O", 0.2978, 0.7018, 0.517], ["O", 0.8485, 0.1174, 0.9241], ["O", 0.742, 0.9218, 0.6826], ["O", 0.6762, 0.4298, 0.7941], ["O", 0.9229, 0.1309, 0.7542], ["Mg", 0.7927, 0.7792, 0.5622], ["O", 0.2327, 0.754, 0.8247], ["O", 0.5443, 0.0246, 0.8202], ["O", 0.2261, 0.3969, 0.6842], ["Mg", 0.2635, 0.6169, 0.8443], ["O", 0.7941, 0.3161, 0.8797], ["Mg", 0.9891, 0.1392, 0.9376], ["O", 0.2794, 0.9548, 0.5384], ["Mg", 0.4689, 0.5141, 0.8638], ["Mg", 0.9513, 0.0238, 0.7948], ["O", 0.0095, 0.126, 0.6782], ["O", 0.4348, 0.5702, 0.5689], ["O", 0.6403, 0.999, 0.6067], ["O", 0.0319, 0.9366, 0.5614], ["Mg", 0.308, 0.4865, 0.579], ["Mg", 0.0634, 0.3454, 0.9199], ["O", 0.7363, 0.745, 0.5082], ["Mg", 0.0932, 0.6715, 0.7086], ["O", 0.5921, 0.1624, 0.4705], ["Mg", 0.401, 0.9928, 0.8271], ["O", 0.7968, 0.1464, 0.6677], ["O", 0.1857, 0.0105, 0.7197], ["Mg", 0.1502, 0.2771, 0.5774], ["Mg", 0.8586, 0.2068, 0.621], ["Mg", 0.0789, 0.5768, 0.6139], ["O", 0.331, 0.1886, 0.498], ["O", 0.0433, 0.4284, 0.874], ["Mg", 0.9376, 0.3949, 0.6009], ["Mg", 0.7068, 0.1368, 0.9324], ["O", 0.6152, 0.2268, 0.7994], ["Mg", 0.6384, 0.8539, 0.5252], ["O", 0.9886, 0.4835, 0.6414], ["Mg", 0.6835, 0.55, 0.8613], ["Mg", 0.2028, 0.745, 0.6389], ["Mg", 0.1058, 0.652, 0.9383], ["O", 0.9496, 0.2969, 0.9543], ["Mg", 0.7027, 0.7879, 0.8884], ["Mg", 0.047, 0.581, 0.8688], ["O", 0.7357, 0.701, 0.6867], ["O", 0.0048, 0.2641, 0.6093], ["Mg", 0.7265, 0.4258, 0.7397], ["Mg", 0.1301, 0.3948, 0.8284], ["O", 0.0611, 0.8373, 0.8669], ["O", 0.8511, 0.8979, 0.9808], ["O", 0.4055, 0.1512, 0.6043], ["O", 0.0928, 0.1347, 0.801], ["O", 0.4425, 0.8417, 0.8141], ["O", 0.9415, 0.4785, 0.5582], ["O", 0.0765, 0.5312, 0.7323], ["Mg", 0.6911, 0.4436, 0.6073], ["Mg", 0.977, 0.2271, 0.7943], ["O", 0.0187, 0.645, 0.8177], ["Mg", 0.8425, 0.2155, 0.5382], ["Mg", 0.9764, 0.4281, 0.7471], ["O", 0.4995, 0.2567, 0.8729], ["Mg", 0.0794, 0.4652, 0.5359], ["Mg", 0.4882, 0.4243, 0.6356], ["Mg", 0.4723, 0.8739, 0.7609], ["Mg", 0.428, 0.7755, 0.9025], ["O", 0.4513, 0.6659, 0.9408], ["O", 0.0592, 0.9148, 0.7871], ["Mg", 0.5326, 0.3641, 0.788], ["Mg", 0.429, 0.1749, 0.9098], ["O", 0.7442, 0.4549, 0.6572], ["O", 0.5859, 0.4787, 0.8953], ["Mg", 0.8017, 0.9833, 0.7302], ["O", 0.3491, 0.7621, 0.6371], ["Mg", 0.8234, 0.9201, 0.8459], ["O", 0.8431, 0.9106, 0.7796], ["O", 0.1899, 0.0228, 0.8643], ["O", 0.5588, 0.3669, 0.5889], ["Mg", 0.9971, 0.8187, 0.5918], ["O", 0.9534, 0.7321, 0.7181], ["Mg", 0.8084, 0.4383, 0.5358], ["Mg", 0.9114, 0.017, 0.6575], ["O", 0.3654, 0.0357, 0.6732], ["Mg", 0.9179, 0.9627, 0.5259], ["O", 0.0625, 0.7893, 0.9537], ["Mg", 0.092, 0.4612, 0.6838], ["O", 0.9461, 0.1168, 0.5281], ["Mg", 0.8396, 0.5748, 0.9108], ["O", 0.667, 0.2733, 0.9492], ["O", 0.835, 0.526, 0.8542], ["O", 0.8538, 0.5004, 0.7291], ["Mg", 0.7304, 0.8058, 0.7841], ["O", 0.5733, 0.1172, 0.6749], ["Mg", 0.2973, 0.739, 0.7752], ["O", 0.1335, 0.1107, 0.475], ["O", 0.1552, 0.7294, 0.7556], ["O", 0.797, 0.3256, 0.5872], ["O", 0.5289, 0.1863, 0.5456], ["O", 0.0904, 0.3247, 0.5298], ["Mg", 0.7656, 0.0205, 0.5799], ["Mg", 0.0739, 0.2462, 0.6591], ["Mg", 0.067, 0.19, 0.5143], ["O", 0.435, 0.4185, 0.824], ["Mg", 0.0419, 0.9886, 0.8742], ["O", 0.292, 0.3365, 0.5827], ["O", 0.209, 0.5138, 0.8102], ["Mg", 0.0892, 0.7835, 0.8139], ["Mg", 0.2359, 0.1935, 0.7861], ["Mg", 0.2644, 0.1056, 0.5979], ["O", 0.3471, 0.8259, 0.7338], ["O", 0.1911, 0.3457, 0.9553], ["O", 0.9151, 0.0357, 0.8474], ["Mg", 0.286, 0.5342, 0.6753], ["O", 0.4247, 0.4164, 0.7476], ["O", 0.5706, 0.5632, 0.6312], ["Mg", 0.5748, 0.0845, 0.7721], ["O", 0.0933, 0.1505, 0.985], ["Mg", 0.4393, 0.1658, 0.657], ["O", 0.5422, 0.7665, 0.5551], ["Mg", 0.1777, 0.907, 0.5728], ["Mg", 0.9672, 0.7895, 0.906], ["O", 0.9862, 0.3408, 0.6982], ["O", 0.6998, 0.0862, 0.7431], ["O", 0.6163, 0.598, 0.984], ["Mg", 0.929, 0.6106, 0.5343], ["Mg", 0.3449, 0.3283, 0.7139], ["Mg", 0.4066, 0.764, 0.6882], ["Mg", 0.3581, 0.9181, 0.6313], ["O", 0.9722, 0.6393, 0.9112], ["O", 0.181, 0.639, 0.8895], ["O", 0.2906, 0.8478, 0.9118], ["O", 0.0827, 0.2036, 0.9025], ["Mg", 0.8666, 0.9689, 0.9322], ["O", 0.9464, 0.949, 0.711], ["Mg", 0.4267, 0.2702, 0.573], ["O", 0.1331, 0.8043, 0.6811], ["O", 0.3931, 0.623, 0.7788], ["Mg", 0.6625, 0.5721, 0.6762], ["Mg", 0.8091, 0.3348, 0.9349], ["O", 0.698, 0.7666, 0.6051], ["O", 0.7111, 0.6489, 0.9028]]}, "structure_after_r2scan": {"lattice_angstrom": [[13.113, 0.0, 0.0], [0.0, 13.113, 0.0], [0.0, 0.0, 35.731]], "sites_fractional": [["In", 0.0115, 0.007, 0.4462], ["In", 0.2366, 0.2142, 0.4531], ["In", 0.9768, 0.524, 0.4592], ["In", 0.2723, 0.8044, 0.4774], ["In", 0.4958, 0.9789, 0.4577], ["In", 0.7097, 0.2484, 0.4559], ["In", 0.4769, 0.4797, 0.4588], ["In", 0.8021, 0.8005, 0.4591], ["Sb", 0.1177, 0.3776, 0.4203], ["Sb", 0.3841, 0.1151, 0.4085], ["Sb", 0.1458, 0.8684, 0.4148], ["Sb", 0.356, 0.6272, 0.4201], ["Sb", 0.6208, 0.3896, 0.4091], ["Sb", 0.8667, 0.1378, 0.4141], ["Sb", 0.6364, 0.8723, 0.4133], ["Sb", 0.8759, 0.6463, 0.4091], ["In", 0.0017, 0.2554, 0.3686], ["In", 0.2517, 0.9988, 0.365], ["In", 0.0124, 0.7579, 0.3656], ["In", 0.2497, 0.5002, 0.3698], ["In", 0.5033, 0.2526, 0.3657], ["In", 0.7517, 0.0036, 0.3673], ["In", 0.4942, 0.7382, 0.3715], ["In", 0.7554, 0.5076, 0.3655], ["Sb", 0.125, 0.125, 0.3211], ["Sb", 0.375, 0.375, 0.3211], ["Sb", 0.125, 0.625, 0.3211], ["Sb", 0.375, 0.875, 0.3211], ["Sb", 0.625, 0.125, 0.3211], ["Sb", 0.875, 0.375, 0.3211], ["Sb", 0.625, 0.625, 0.3211], ["Sb", 0.875, 0.875, 0.3211], ["In", 0.0, 0.0, 0.2752], ["In", 0.25, 0.25, 0.2752], ["In", 0.0, 0.5, 0.2752], ["In", 0.25, 0.75, 0.2752], ["In", 0.5, 0.0, 0.2752], ["In", 0.75, 0.25, 0.2752], ["In", 0.5, 0.5, 0.2752], ["In", 0.75, 0.75, 0.2752], ["Sb", 0.125, 0.375, 0.2294], ["Sb", 0.375, 0.125, 0.2294], ["Sb", 0.125, 0.875, 0.2294], ["Sb", 0.375, 0.625, 0.2294], ["Sb", 0.625, 0.375, 0.2294], ["Sb", 0.875, 0.125, 0.2294], ["Sb", 0.625, 0.875, 0.2294], ["Sb", 0.875, 0.625, 0.2294], ["In", 0.0, 0.25, 0.1835], ["In", 0.25, 0.0, 0.1835], ["In", 0.0, 0.75, 0.1835], ["In", 0.25, 0.5, 0.1835], ["In", 0.5, 0.25, 0.1835], ["In", 0.75, 0.0, 0.1835], ["In", 0.5, 0.75, 0.1835], ["In", 0.75, 0.5, 0.1835], ["Sb", 0.125, 0.125, 0.1376], ["Sb", 0.375, 0.375, 0.1376], ["Sb", 0.125, 0.625, 0.1376], ["Sb", 0.375, 0.875, 0.1376], ["Sb", 0.625, 0.125, 0.1376], ["Sb", 0.875, 0.375, 0.1376], ["Sb", 0.625, 0.625, 0.1376], ["Sb", 0.875, 0.875, 0.1376], ["In", 0.994, 0.0054, 0.0917], ["In", 0.2616, 0.2425, 0.0917], ["In", 0.9893, 0.5134, 0.0929], ["In", 0.2556, 0.7443, 0.0903], ["In", 0.4959, 0.9997, 0.0889], ["In", 0.7541, 0.2445, 0.0925], ["In", 0.4974, 0.5017, 0.0916], ["In", 0.746, 0.7511, 0.0904], ["Sb", 0.1067, 0.3646, 0.0554], ["Sb", 0.3932, 0.1412, 0.0394], ["Sb", 0.1304, 0.8867, 0.0478], ["Sb", 0.3482, 0.5891, 0.0446], ["Sb", 0.6444, 0.3868, 0.049], ["Sb", 0.8564, 0.1117, 0.0436], ["Sb", 0.5931, 0.8428, 0.0446], ["Sb", 0.8843, 0.6431, 0.0421], ["In", 0.9955, 0.244, 0.0064], ["In", 0.2178, 0.0476, 0.0064], ["In", 0.9826, 0.8044, 0.9996], ["In", 0.2036, 0.4507, 0.9959], ["In", 0.5587, 0.2674, 0.9934], ["In", 0.7346, 0.9556, 0.0049], ["In", 0.4947, 0.6747, 0.9982], ["In", 0.7546, 0.5177, 0.9992], ["O", 0.9223, 0.8374, 0.6349], ["Mg", 0.1849, 0.1632, 0.8605], ["Mg", 0.6625, 0.5533, 0.7814], ["O", 0.7838, 0.6468, 0.7772], ["O", 0.5458, 0.9652, 0.5169], ["Mg", 0.1698, 0.6486, 0.5425], ["Mg", 0.3248, 0.5765, 0.9175], ["Mg", 0.4754, 0.6735, 0.8196], ["O", 0.4109, 0.595, 0.688], ["O", 0.3008, 0.1911, 0.7357], ["Mg", 0.4405, 0.6559, 0.526], ["O", 0.6849, 0.5134, 0.5552], ["O", 0.4361, 0.9183, 0.5873], ["O", 0.4685, 0.9884, 0.7471], ["O", 0.8374, 0.5282, 0.4945], ["O", 0.4717, 0.3701, 0.5018], ["O", 0.5632, 0.8347, 0.8937], ["O", 0.353, 0.4728, 0.6286], ["O", 0.1688, 0.5175, 0.5705], ["O", 0.1581, 0.1132, 0.5575], ["Mg", 0.3518, 0.459, 0.788], ["Mg", 0.1977, 0.1745, 0.9394], ["Mg", 0.4237, 0.6054, 0.6245], ["O", 0.7522, 0.2995, 0.5094], ["O", 0.2445, 0.2734, 0.827], ["Mg", 0.5639, 0.8463, 0.604], ["Mg", 0.4192, 0.8759, 0.5356], ["Mg", 0.328, 0.3427, 0.9308], ["O", 0.404, 0.6389, 0.8673], ["O", 0.2902, 0.0328, 0.7876], ["Mg", 0.5685, 0.8789, 0.8401], ["Mg", 0.6825, 0.1645, 0.7021], ["Mg", 0.789, 0.7769, 0.6422], ["Mg", 0.9892, 0.8127, 0.6805], ["Mg", 0.8828, 0.5982, 0.8123], ["Mg", 0.369, 0.3109, 0.8574], ["O", 0.0029, 0.3588, 0.7981], ["O", 0.1579, 0.5853, 0.6594], ["O", 0.6253, 0.5213, 0.7275], ["Mg", 0.7217, 0.2985, 0.8282], ["Mg", 0.8317, 0.6286, 0.7239], ["Mg", 0.204, 0.0387, 0.6652], ["Mg", 0.493, 0.9749, 0.6932], ["O", 0.6677, 0.0051, 0.9567], ["O", 0.6818, 0.0764, 0.8807], ["O", 0.9107, 0.703, 0.5656], ["O", 0.4257, 0.2933, 0.6632], ["Mg", 0.6094, 0.6337, 0.5829], ["O", 0.4602, 0.2887, 0.9498], ["Mg", 0.4746, 0.5341, 0.7318], ["O", 0.7029, 0.8224, 0.836], ["Mg", 0.4679, 0.2222, 0.4952], ["O", 0.6417, 0.8259, 0.7452], ["Mg", 0.5834, 0.9735, 0.9131], ["Mg", 0.1523, 0.9036, 0.9391], ["O", 0.5933, 0.5907, 0.8269], ["Mg", 0.5734, 0.1313, 0.8492], ["O", 0.2193, 0.9596, 0.6165], ["O", 0.241, 0.0253, 0.9493], ["O", 0.4525, 0.0308, 0.9047], ["Mg", 0.5973, 0.5865, 0.9306], ["O", 0.4224, 0.8473, 0.4783], ["O", 0.918, 0.8999, 0.4743], ["Mg", 0.2016, 0.8407, 0.7234], ["O", 0.519, 0.8378, 0.6701], ["Mg", 0.5336, 0.4595, 0.5416], ["Mg", 0.1667, 0.9904, 0.809], ["Mg", 0.6963, 0.5865, 0.5025], ["Mg", 0.3137, 0.9853, 0.9019], ["Mg", 0.8303, 0.1359, 0.8674], ["O", 0.8095, 0.468, 0.9493], ["Mg", 0.0124, 0.0649, 0.5789], ["Mg", 0.679, 0.0219, 0.6514], ["Mg", 0.6492, 0.7954, 0.6931], ["Mg", 0.2369, 0.0565, 0.5134], ["Mg", 0.7745, 0.1691, 0.7709], ["O", 0.3015, 0.2147, 0.9008], ["Mg", 0.6248, 0.0876, 0.516], ["Mg", 0.2896, 0.3156, 0.6388], ["Mg", 0.6525, 0.2546, 0.5604], ["Mg", 0.3192, 0.0441, 0.7323], ["O", 0.7699, 0.2633, 0.7274], ["Mg", 0.0369, 0.0308, 0.7221], ["O", 0.2218, 0.5643, 0.9596], ["O", 0.7249, 0.1259, 0.5518], ["O", 0.0222, 0.9724, 0.9258], ["O", 0.8783, 0.0424, 0.6042], ["O", 0.8416, 0.2114, 0.8165], ["Mg", 0.8975, 0.1898, 0.7052], ["Mg", 0.9134, 0.3797, 0.8499], ["O", 0.5481, 0.5713, 0.4986], ["Mg", 0.9558, 0.8264, 0.7532], ["Mg", 0.1204, 0.574, 0.7775], ["Mg", 0.2095, 0.779, 0.8732], ["O", 0.1999, 0.1841, 0.637], ["O", 0.7725, 0.9039, 0.5385], ["Mg", 0.5068, 0.0473, 0.5791], ["Mg", 0.5779, 0.3299, 0.9118], ["O", 0.8419, 0.8444, 0.8952], ["O", 0.1347, 0.739, 0.5869], ["Mg", 0.8803, 0.424, 0.6761], ["O", 0.0592, 0.5785, 0.506], ["O", 0.3569, 0.4423, 0.894], ["O", 0.2942, 0.6927, 0.5176], ["O", 0.8569, 0.1057, 0.9228], ["O", 0.7437, 0.904, 0.6746], ["O", 0.6819, 0.4054, 0.7915], ["O", 0.9333, 0.1152, 0.7542], ["Mg", 0.7854, 0.7652, 0.5571], ["O", 0.2436, 0.7418, 0.8221], ["O", 0.5336, 0.0128, 0.8214], ["O", 0.2324, 0.3816, 0.6843], ["Mg", 0.2723, 0.6042, 0.8429], ["O", 0.7987, 0.3048, 0.8786], ["Mg", 0.9976, 0.1247, 0.9357], ["O", 0.2651, 0.9147, 0.5255], ["Mg", 0.4762, 0.4983, 0.8633], ["Mg", 0.9474, 0.0033, 0.7932], ["O", 0.0042, 0.0985, 0.675], ["O", 0.4348, 0.5553, 0.5665], ["O", 0.6295, 0.9841, 0.6032], ["O", 0.0291, 0.9218, 0.5602], ["Mg", 0.309, 0.4675, 0.577], ["Mg", 0.0696, 0.3338, 0.9186], ["O", 0.7273, 0.7304, 0.5052], ["Mg", 0.094, 0.6505, 0.7079], ["O", 0.5878, 0.1501, 0.469], ["Mg", 0.4087, 0.9631, 0.8008], ["O", 0.7896, 0.1282, 0.6655], ["O", 0.1793, 0.9885, 0.716], ["Mg", 0.1533, 0.258, 0.5755], ["Mg", 0.8496, 0.1823, 0.6186], ["Mg", 0.0833, 0.5484, 0.6139], ["O", 0.329, 0.1666, 0.4976], ["O", 0.0502, 0.4165, 0.8727], ["Mg", 0.9347, 0.3707, 0.5986], ["Mg", 0.7152, 0.1258, 0.9316], ["O", 0.6176, 0.205, 0.7995], ["Mg", 0.6305, 0.8411, 0.5208], ["O", 0.9944, 0.4527, 0.6395], ["Mg", 0.6902, 0.5382, 0.8628], ["Mg", 0.1981, 0.726, 0.6372], ["Mg", 0.115, 0.642, 0.9364], ["O", 0.9558, 0.2878, 0.9528], ["Mg", 0.7061, 0.7762, 0.8888], ["Mg", 0.0557, 0.5688, 0.8675], ["O", 0.741, 0.6804, 0.6818], ["O", 0.9966, 0.2344, 0.6054], ["Mg", 0.7288, 0.4029, 0.7374], ["Mg", 0.1367, 0.3792, 0.8272], ["O", 0.0684, 0.8238, 0.864], ["O", 0.862, 0.889, 0.9803], ["O", 0.4056, 0.1332, 0.6036], ["O", 0.1008, 0.1265, 0.807], ["O", 0.4635, 0.8178, 0.8061], ["O", 0.9406, 0.4594, 0.5569], ["O", 0.0775, 0.5097, 0.7314], ["Mg", 0.6885, 0.431, 0.6052], ["Mg", 0.9819, 0.2094, 0.7955], ["O", 0.0251, 0.63, 0.8159], ["Mg", 0.8399, 0.2021, 0.5367], ["Mg", 0.976, 0.4076, 0.7465], ["O", 0.5087, 0.2448, 0.8747], ["Mg", 0.0786, 0.4475, 0.5345], ["Mg", 0.4879, 0.4084, 0.6346], ["Mg", 0.4948, 0.8392, 0.7533], ["Mg", 0.4315, 0.7641, 0.904], ["O", 0.4553, 0.6547, 0.9415], ["O", 0.0612, 0.8996, 0.7841], ["Mg", 0.5381, 0.3419, 0.7879], ["Mg", 0.437, 0.1699, 0.9138], ["O", 0.7473, 0.4374, 0.6543], ["O", 0.591, 0.469, 0.8964], ["Mg", 0.7779, 0.9399, 0.7304], ["O", 0.3454, 0.743, 0.6349], ["Mg", 0.8245, 0.9024, 0.844], ["O", 0.8434, 0.8879, 0.7822], ["O", 0.1962, 0.0082, 0.8643], ["O", 0.5564, 0.3528, 0.5871], ["Mg", 0.9946, 0.8009, 0.5896], ["O", 0.9552, 0.7102, 0.7187], ["Mg", 0.8057, 0.4233, 0.5341], ["Mg", 0.8948, 0.9895, 0.6572], ["O", 0.3603, 0.0181, 0.6735], ["Mg", 0.9145, 0.9499, 0.5253], ["O", 0.0726, 0.7786, 0.9518], ["Mg", 0.095, 0.4358, 0.6842], ["O", 0.9436, 0.1027, 0.5275], ["Mg", 0.8475, 0.5659, 0.9105], ["O", 0.6733, 0.2611, 0.9496], ["O", 0.8407, 0.5153, 0.8538], ["O", 0.855, 0.4792, 0.7266], ["Mg", 0.7301, 0.7841, 0.7857], ["O", 0.5693, 0.0955, 0.6765], ["Mg", 0.306, 0.7175, 0.7726], ["O", 0.1306, 0.0979, 0.4738], ["O", 0.1627, 0.7075, 0.754], ["O", 0.7935, 0.3087, 0.5847], ["O", 0.5271, 0.176, 0.5439], ["O", 0.0945, 0.3072, 0.5285], ["Mg", 0.7565, 0.0024, 0.5772], ["Mg", 0.0634, 0.2219, 0.6559], ["Mg", 0.0651, 0.1731, 0.5141], ["O", 0.4442, 0.4012, 0.8238], ["Mg", 0.0462, 0.9748, 0.8725], ["O", 0.2932, 0.3176, 0.582], ["O", 0.2164, 0.4989, 0.8092], ["Mg", 0.0981, 0.7677, 0.8109], ["Mg", 0.2382, 0.1779, 0.784], ["Mg", 0.2637, 0.0944, 0.598], ["O", 0.3536, 0.8057, 0.7312], ["O", 0.1955, 0.3349, 0.9546], ["O", 0.9176, 0.0174, 0.8461], ["Mg", 0.2878, 0.5177, 0.6739], ["O", 0.4314, 0.3956, 0.7469], ["O", 0.5717, 0.5463, 0.6286], ["Mg", 0.5789, 0.0677, 0.7733], ["O", 0.0995, 0.1402, 0.9831], ["Mg", 0.4387, 0.1467, 0.6564], ["O", 0.5322, 0.7569, 0.5516], ["Mg", 0.1738, 0.8888, 0.5698], ["Mg", 0.9755, 0.7786, 0.9041], ["O", 0.9869, 0.3166, 0.6966], ["O", 0.7024, 0.0631, 0.7435], ["O", 0.6226, 0.592, 0.984], ["Mg", 0.9278, 0.5933, 0.5338], ["Mg", 0.3491, 0.3117, 0.7129], ["Mg", 0.4043, 0.7423, 0.6853], ["Mg", 0.3535, 0.9007, 0.6308], ["O", 0.9808, 0.6279, 0.9098], ["O", 0.1895, 0.6288, 0.8876], ["O", 0.2949, 0.8378, 0.9105], ["O", 0.0893, 0.1927, 0.901], ["Mg", 0.8706, 0.9561, 0.9306], ["O", 0.9331, 0.9247, 0.7113], ["Mg", 0.4297, 0.2552, 0.5744], ["O", 0.1322, 0.7849, 0.6802], ["O", 0.4026, 0.6028, 0.7775], ["Mg", 0.6652, 0.5526, 0.6738], ["Mg", 0.8153, 0.3247, 0.934], ["O", 0.6916, 0.7524, 0.6007], ["O", 0.717, 0.638, 0.9034]]}, "definitions": "The barrier for holes is the channel's valence edge less the insulator's, and that for electrons is the insulator's conduction edge less the channel's. By our own rule, the glass's valence edge passes over one filled level for every 20 anions, which in oxides usually puts it 0.2 to 0.7 eV under the highest, and with nitrogen can put it further. Its conduction edge passes over up to as many empty levels that are spread over fewer than ten atoms.", "notes_on_the_results": {"caveats": ["The channel has next to no gap in this calculation, and any that the real one has would lower the barrier for electrons."]}, "run_times": ["r²SCAN and HSE06 on the channel's crystal in our DFT code (8 atoms): 59 s on 16 vCPUs (AMD EPYC).", "melt, quench and vibrations of the glass with PET-MAD, 6 runs (132 atoms): 2,167 to 2,276 s each on 4 vCPUs (AMD EPYC).", "r²SCAN relaxation of the glass in our DFT code, 6 runs (132 atoms): 111 to 925 s each on 16 vCPUs (AMD EPYC, Intel Xeon).", "levels of the glass in our DFT code, once with HSE06 and twice with dielectric-dependent PBE0, 6 runs (132 atoms): 323 to 548 s each on 16 vCPUs (AMD EPYC).", "melt and quench of the insulator on the channel with PET-MAD, 10 runs (330 atoms): 804 to 3,514 s each on 16 vCPUs (AMD EPYC, Intel Xeon).", "r²SCAN relaxation of the stack in our DFT code, 10 runs (330 atoms): 360 to 1,215 s each on 16 vCPUs (AMD EPYC, Intel Xeon)."]}